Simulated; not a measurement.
{"formula": "Ba2SnGe2", "space_group": "Cmmm", "property": "Mössbauer parameters", "of": {"nucleus": "119Sn"}, "method": {"name": "r²SCAN", "program": "dft", "known_error": "In our tests its isomer shifts missed 27 measured ones by 0.12 mm/s on average, and its splittings were typically a quarter off, and too large for tin(II)."}, "notes": ["The parameters are for atoms at rest. Velocities are for the γ ray of 23.87 keV. The splitting has the sign of eQVzz, for the excited level's tabulated quadrupole moment Q of −132 mb (Stone, IAEA, INDC(NDS)-0833, 2021).", "The isomer shift is against CaSnO₃ or SnO₂, from the density at the nucleus by a straight line that is fitted to the measured shifts of 27 sites. How well it ranks similar crystals hasn't been tested.", "Spin–orbit coupling is left out, which can move the gradients at and beside Sn. In our tests it moved some heavy elements' by next to nothing, and Bi's in Bi₂Se₃ by over half."], "values": {"sites": {"Sn": {"isomer_shift_mm_per_s": 2.44, "quadrupole_splitting_mm_per_s": 2.33, "Vzz_1e21_V_per_m2": -25.9, "asymmetry": 0.73, "Vzz_axis": "along c"}}}, "structure": {"cell": {"a": 4.146, "b": 15.271, "c": 4.989}, "sites": [["Ba", "4i", 0, 0.1255, 0], ["Sn", "2c", 0.5, 0, 0.5], ["Ge", "4j", 0, 0.2981, 0.5]], "relaxed_in": "r²SCAN", "starting_structure": "a calculated one from the Alexandria database"}, "ground_state": {"method": "r²SCAN", "program": "dft", "energy_above_hull_meV_per_atom": 69, "magnetic_order": "none"}, "notes_on_the_results": {"notes": ["By Löwdin's projections, Sn's valence shell holds 1.52 s and 2.63 p electrons, of which the p orbital along the axis of Vzz holds 1.10 electrons, and the two across it 0.77 each on average. These counts move charge from anions to cations, so they compare only between sites with like neighbours, and to about 0.03 electron. In our tests such counts followed large changes of a gradient, but not always those of about 10%. In a few test crystals an s electron was worth about +3.6 mm/s of shift, and a p electron −0.4."]}, "run_times": {"this_property": ["r²SCAN single point with electric field gradients (5 atoms, 2,646 k-points): 13 s on 16 vCPUs (AMD EPYC).", "r²SCAN single point with electric field gradients (5 atoms, 1,200 k-points): 24 s on 4 vCPUs (AMD EPYC).", "r²SCAN single point (5 atoms, 576 k-points): 18 s on 4 vCPUs (AMD EPYC).", "Together these used 6.3 vCPU-minutes."]}}